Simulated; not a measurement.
{"property": "XPS core-level shifts at a defect", "host": "zinc-blende GaAs", "formula": "GaAs", "space_group": "F-43m", "defect": "N on a site of As next to Te on a site of As", "symbol": "N_As–Te_As(+1)", "charge": 1, "series": ["Core-level shifts of N in zinc-blende GaAs", "Core-level shifts of Te in zinc-blende GaAs", "Core-level shifts of the host's atoms around a guest on a site of As next to Te on a site of As in zinc-blende GaAs"], "method": "Every value is calculated by DFT, and not measured, in the plane-wave PAW program VASP 6.6.1. The cell has 216 sites, on a lattice from r²SCAN in our DFT code, with one mean-value k-point, a cutoff of 410 eV, a finer grid for the density than usual and the PAW files As_GW, Ga_GW, N and Te_GW. The Ga that gets a hole has Ga_d_GW instead, whose d shell is in the valence, both with the hole and without, but not in the relaxation or the table of atoms. The start is the lowest state of this charge in an earlier search of many sites, shapes and spins, in r²SCAN and HSE06. Its relaxation is in the meta-GGA r²SCAN, as a closed shell. That state's bonds, charges and core levels are used to choose at most three atoms, within 5.5 Å of the defect. On that structure, r²SCAN, the screened hybrid HSE06 and the GGA PBEsol give each one's binding energy as the difference of two total energies (ΔSCF), without and with a whole core hole. Its electron leaves the cell, the valence electrons relax, and the atoms and the other core electrons are held. The hole has no spin, and there is no spin–orbit coupling. Such an energy holds a constant of the PAW file, so only its shift is given, from a reference in the same supercell. Our own code aligns each cell with the perfect one by its far atoms' core levels, and takes out the potential of a charged defect's images, as Kumagai and Oba's point charges (Phys. Rev. B 89, 195205) in the crystal's calculated static permittivity. Bader charges are from critic2, with the smooth valence density summed in the whole density's basins, so they can differ from all-electron ones. The warm-ups start from neutral atoms' density, which in a charged cell draws a harmless warning from VASP's mixer (BRMIX).", "definitions": "A positive shift is to a higher binding energy. It's that between two peaks of one sample, with one Fermi level, in the limit of few defects. A defect that moves the Fermi level also moves all the peaks together, which isn't counted. A charged defect's own potential is counted, with no screening by free carriers or by a nearby defect of the other sign. The initial-state part is from the Kohn–Sham core level in the ground state, and the screening part is the rest, which is negative where the electrons screen the hole better than at the reference. The final state is the one that an SCF with a closed shell reached, and there are no satellites, widths or intensities. Few atoms lie beside a dilute defect, so a shift doesn't show that its peak could be seen. A small v is a vacancy.", "lab_check": "This method missed its lab check, whose mark was a mean miss of 25%. On 36 shifts of a host's atom with one or two known bonds changed, r²SCAN's mean miss was 0.63 eV, or 56% of the measured shifts' mean size (59% in HSE06 and 52% in PBEsol). Of the 34 that were measured at 0.3 eV or more, it gave 33 the right sign and 1 almost no shift, but it gave the smaller shift of Si–H in silicon the wrong sign. All are lines of O, C, Si, Ge or As, so no metal's line was checked, and none was measured at a lone defect in a bulk crystal. They are of the same bond at a surface, at an interface or in a film, where its strain, screening and charge differ. Our shift was too large in 13 of the 14 where our defect was charged (mostly O–H), and too small in 15 of the 22 where it was neutral. On 6 shifts between two forms of a guest, mostly in heavily doped or implanted samples, r²SCAN's mean miss was 2.55 eV (89%), with every sign right. Most of that miss is from two shifts in SiO₂ between forms of opposite charge, which it made about 2.5 times too large.", "known_error": "In our tests in r²SCAN, a cell about twice as large moved 35 shifts at 16 charged defects by a mean 0.02 eV (1.5% of their mean size) and at most 0.08, and 12 shifts at 6 neutral ones by a mean 0.04 eV (6%) and at most 0.15, at a deep defect in silicon. A cutoff of 600 eV with harder PAW files for the light elements moved 20 shifts by a mean 0.01 eV (0.7%). Like atoms' core levels in the perfect cells differ by up to 0.04 eV, and mostly by under 0.01, so a shift of under 0.1 eV means little. Searching 61 defects again, with three times the random moves, found a lower state at 7 of their 183 stable charges (4%).", "notes": ["With one k-point, atoms that should be alike beside a deep defect in silicon can differ in their places and shifts, and the most shifted of them is the one given. This host's narrow gap probably gives it the same error."], "lines": [{"line": "N 1s", "atom": "N1", "which": "the defect's own N", "neighbours_in_r²SCAN": "4 Ga at 2.03 to 2.08 Å", "Bader_charge_in_r²SCAN_e": -1.34, "against": "the line of N_As(0) in the same crystal", "note": "With the hole the far atoms feel only part of the charge that they do of a hole in the perfect crystal (74% in PBEsol). So some charge may have fallen towards that hole, or another final state may lie close by, and this shift is less sure.", "shift_eV": {"r²SCAN": 0.28, "HSE06": 0.29, "PBEsol": 0.26}, "agreement_between_methods": "The three methods agree on the sign. They span 0.03 eV, or 11% of their mean size.", "parts_in_r²SCAN_eV": {"initial_state": 0.28, "screening": 0.0}, "alignment_and_images_included_in_r²SCAN_eV": 0.2, "reference_sites_in_r²SCAN": [{"neighbours": "4 Ga at 2.07 Å", "Bader_charge_e": -1.34}]}, {"line": "Te 3d", "atom": "Te2", "which": "the defect's own Te", "neighbours_in_r²SCAN": "4 Ga at 2.67 to 2.74 Å", "Bader_charge_in_r²SCAN_e": -0.5, "against": "the line of Te_As(+1) in the same crystal", "shift_eV": {"r²SCAN": -0.05, "HSE06": -0.05, "PBEsol": -0.05}, "agreement_between_methods": "The three methods agree that it's within 0.1 eV of zero. They span 0.00 eV.", "parts_in_r²SCAN_eV": {"initial_state": -0.04, "screening": -0.01}, "alignment_and_images_included_in_r²SCAN_eV": -0.04, "reference_sites_in_r²SCAN": [{"neighbours": "4 Ga at 2.68 Å", "Bader_charge_e": -0.49}]}, {"line": "Ga 2p", "atom": "Ga3", "which": "the Ga whose bonds the defect changes most, or one of several such, which is on or near a site of its own, 2.0 Å from the nearest part of the defect", "neighbours_in_r²SCAN": "1 N at 2.03 Å, 2 As at 2.48 Å and 1 Te at 2.74 Å", "Bader_charge_in_r²SCAN_e": 0.87, "against": "the line of Ga in the perfect crystal", "shift_eV": {"r²SCAN": 0.75, "HSE06": 0.79, "PBEsol": 0.67}, "agreement_between_methods": "The three methods agree on the sign. They span 0.12 eV, or 16% of their mean size.", "parts_in_r²SCAN_eV": {"initial_state": 0.63, "screening": 0.12}, "alignment_and_images_included_in_r²SCAN_eV": 0.17, "reference_sites_in_r²SCAN": [{"neighbours": "4 As at 2.45 Å", "Bader_charge_e": 0.67}]}], "structure_in_r²SCAN": {"shape": "One N lies on a 4-fold site of As, with 4 Ga at 2.03 to 2.08 Å. One Te lies on a 4-fold site of As, with 4 Ga at 2.67 to 2.74 Å. Those two atoms are 3.97 Å apart.", "largest_force_eV_per_Å": 0.02, "triplet_above_the_closed_shell_at_this_structure_and_k_point_eV": 1.33, "references": {"N_As(0)": "One N lies on a 4-fold site of As, with 4 Ga at 2.07 Å.", "Te_As(+1)": "One Te lies on a 4-fold site of As, with 4 Ga at 2.68 Å."}, "primitive_cell_Å": ["2.8340 -2.8341 0.0000", "-2.8340 0.0000 -2.8340", "2.8340 2.8341 0.0000"], "supercell_matrix": [[3, 6, 3], [3, 0, 3], [3, 0, -3]], "nearest_image_Å": 17}, "run_times": ["r²SCAN relaxation in VASP, with core levels and a triplet's single point, 3 runs (216 atoms): 887 to 2,160 s each on 16 vCPUs (AMD EPYC).", "r²SCAN relaxation of the perfect cell in VASP, with core levels (216 atoms): 655 s on 16 vCPUs (AMD EPYC).", "r²SCAN single point in VASP, and its Bader charges in critic2, 4 runs (216 atoms): 630 to 1,237 s each on 16 vCPUs (AMD EPYC, Intel Xeon).", "r²SCAN single points without a core hole and with each, in VASP, from a semilocal warm-up, 6 runs (216 atoms): 730 to 2,014 s each on 16 vCPUs (AMD EPYC, Intel Xeon).", "HSE06 single point without a core hole, in VASP, from a semilocal warm-up, 6 runs (216 atoms): 1,531 to 3,233 s each on 16 vCPUs (AMD EPYC, Intel Xeon).", "HSE06 single point with a core hole, in VASP, from a semilocal warm-up, 7 runs (216 atoms): 1,613 to 3,195 s each on 16 vCPUs (AMD EPYC, Intel Xeon).", "PBEsol single points without a core hole and with each, in VASP, from a semilocal warm-up, 6 runs (216 atoms): 411 to 785 s each on 16 vCPUs (AMD EPYC, Intel Xeon).", "PBEsol single point without a core hole, in VASP, from a semilocal warm-up (216 atoms): 140 s on 16 vCPUs (Intel Xeon)."]}